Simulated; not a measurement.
{"material": "amorphous Ba₀.₆Ti₀.₄O₁.₄ on 4H-SiC", "family": "amorphous insulators on GaN and silicon carbide", "design": {"channel": "4H-SiC", "host": "Ba", "guest": "Ti", "share": 0.4, "nitrogen": 0}, "what": "one periodic stack of amorphous Ba₀.₆Ti₀.₄O₁.₄ and 4H-SiC(0001), with two interfaces", "formula": "Ba22Ti15C120H24O64Si120", "method": "Quenched from the melt with the learned potential PET-MAD, and partly relaxed in r²SCAN with the channel's inner planes held. The barriers use this stack's line-up, HSE06 edges for the channel, and dielectric-dependent PBE0 edges for the vibrating glass. The channel is two mirrored halves, whose backs are capped with hydrogen and face each other across a gap.", "check_against_measurements": {"summary": "Barriers for holes were compared with 18 photoemission values from three groups, mostly of simple oxides on GaN. A change of insulator within one group's values was 0.63 eV off, against 1.03 eV for predicting no change, but among the metal oxides alone it was hardly better than predicting no change. Barriers for electrons failed the same check (1.6 eV off, no better than no change), and oxynitrides, the interface's own dipole and the other properties are unchecked.", "properties": {"barrier for holes": {"bar": "missed, with an error in a change of 0.63 eV, where 0.5 was allowed and predicting no change gives 1.03", "least_change_taken_as_resolved": "0.65 eV"}}, "failed": {"barrier for electrons": "an error in a change of 1.63 eV, against a bar of 0.50 and 1.60 for predicting no change"}}, "known_limit": "Against 12 measured cases on GaN and SiC, ten of this method's conduction edges were within about 0.8 eV, as often high as low. MgO's was about 3 eV too low, and that of an oxide of Al and Ti 1.5 eV too high. So a change in the barrier for electrons between insulators was no better than predicting none.", "caveats": ["By our own rule, a cell is partly crystallised if its cations' strongest Bragg peak is over half a perfect crystal's. Glassy ones have 0.15 to 0.4 of it, and some lie between.", "The hybrid's gaps of these glasses can miss those of real films by about 2 eV either way. Silica's is 9.9 eV against a measured 8.9 (Afanas'ev and Stesmans, 2000), and MgO's barriers on GaN are 2.3 eV for holes and 0.1 for electrons, against a measured 1.2 and 2.8 (Supardan and colleagues, 2019)."], "quench_ps": 13.8, "partly_crystallised": false, "strongest_bragg_peak_of_the_cations": 0.236, "barriers_ev": {"electrons": 0.402, "holes": 2.086}, "r2scan_gap_at_one_k_point_ev": 1.995, "largest_force_left_ev_angstrom": 0.42, "structure_from_learned_potential": {"lattice_angstrom": [[9.228, 5.328, 0.0], [-9.228, 5.328, 0.0], [0.0, 0.0, 49.464]], "sites_fractional": [["Si", 0.0055, 0.5045, 0.5549], ["Si", 0.1647, 0.8363, 0.5556], ["Si", 0.0008, 0.0012, 0.5418], ["Si", 0.1668, 0.3369, 0.5547], ["Si", 0.3323, 0.6665, 0.5551], ["Si", 0.3337, 0.1685, 0.5545], ["Si", 0.5007, 0.5007, 0.5548], ["Si", 0.6651, 0.8352, 0.5544], ["Si", 0.4986, 0.0008, 0.5567], ["Si", 0.6725, 0.3383, 0.5569], ["Si", 0.8305, 0.6724, 0.5542], ["Si", 0.8416, 0.1706, 0.5539], ["C", 0.1684, 0.6713, 0.5419], ["C", 0.3326, 0.0022, 0.5423], ["C", 0.1681, 0.1709, 0.541], ["C", 0.334, 0.5001, 0.5416], ["C", 0.4986, 0.8348, 0.5422], ["C", 0.5021, 0.3343, 0.5424], ["C", 0.6632, 0.6674, 0.5413], ["C", 0.8327, 0.0002, 0.5398], ["C", 0.6695, 0.1681, 0.543], ["C", 0.837, 0.5055, 0.5426], ["C", 0.9999, 0.8335, 0.5399], ["C", 0.004, 0.3384, 0.541], ["Si", 0.1673, 0.6677, 0.5037], ["Si", 0.3341, 0.0003, 0.5039], ["Si", 0.1687, 0.1692, 0.502], ["Si", 0.3335, 0.5006, 0.5035], ["Si", 0.499, 0.8333, 0.5039], ["Si", 0.5012, 0.3335, 0.5039], ["Si", 0.6649, 0.6658, 0.5034], ["Si", 0.8312, 0.9996, 0.5017], ["Si", 0.6667, 0.1673, 0.5043], ["Si", 0.8336, 0.5003, 0.504], ["Si", 1.0, 0.8314, 0.5018], ["Si", 0.0008, 0.3352, 0.5032], ["C", 0.1667, 0.5, 0.4905], ["C", 0.3333, 0.8333, 0.4905], ["C", 0.1667, 1.0, 0.4905], ["C", 0.3333, 0.3333, 0.4905], ["C", 0.5, 0.6667, 0.4905], ["C", 0.5, 0.1667, 0.4905], ["C", 0.6667, 0.5, 0.4905], ["C", 0.8333, 0.8333, 0.4905], ["C", 0.6667, 1.0, 0.4905], ["C", 0.8333, 0.3333, 0.4905], ["C", 0.0, 0.6667, 0.4905], ["C", 0.0, 0.1667, 0.4905], ["Si", 0.1667, 0.5, 0.4522], ["Si", 0.3333, 0.8333, 0.4522], ["Si", 0.1667, 1.0, 0.4522], ["Si", 0.3333, 0.3333, 0.4522], ["Si", 0.5, 0.6667, 0.4522], ["Si", 0.5, 0.1667, 0.4522], ["Si", 0.6667, 0.5, 0.4522], ["Si", 0.8333, 0.8333, 0.4522], ["Si", 0.6667, 1.0, 0.4522], ["Si", 0.8333, 0.3333, 0.4522], ["Si", 0.0, 0.6667, 0.4522], ["Si", 0.0, 0.1667, 0.4522], ["C", 0.1667, 0.6667, 0.4395], ["C", 0.3333, 0.0, 0.4395], ["C", 0.1667, 0.1667, 0.4395], ["C", 0.3333, 0.5, 0.4395], ["C", 0.5, 0.8333, 0.4395], ["C", 0.5, 0.3333, 0.4395], ["C", 0.6667, 0.6667, 0.4395], ["C", 0.8333, 0.0, 0.4395], ["C", 0.6667, 0.1667, 0.4395], ["C", 0.8333, 0.5, 0.4395], ["C", 0.0, 0.8333, 0.4395], ["C", 0.0, 0.3333, 0.4395], ["Si", 0.1667, 0.6667, 0.4013], ["Si", 0.3333, 0.0, 0.4013], ["Si", 0.1667, 0.1667, 0.4013], ["Si", 0.3333, 0.5, 0.4013], ["Si", 0.5, 0.8333, 0.4013], ["Si", 0.5, 0.3333, 0.4013], ["Si", 0.6667, 0.6667, 0.4013], ["Si", 0.8333, 0.0, 0.4013], ["Si", 0.6667, 0.1667, 0.4013], ["Si", 0.8333, 0.5, 0.4013], ["Si", 0.0, 0.8333, 0.4013], ["Si", 0.0, 0.3333, 0.4013], ["C", 1.0, 0.5, 0.3887], ["C", 0.1667, 0.8333, 0.3887], ["C", 0.0, 0.0, 0.3887], ["C", 0.1667, 0.3333, 0.3887], ["C", 0.3333, 0.6667, 0.3887], ["C", 0.3333, 0.1667, 0.3887], ["C", 0.5, 0.5, 0.3887], ["C", 0.6667, 0.8333, 0.3887], ["C", 0.5, 1.0, 0.3887], ["C", 0.6667, 0.3333, 0.3887], ["C", 0.8333, 0.6667, 0.3887], ["C", 0.8333, 0.1667, 0.3887], ["Si", 1.0, 0.5, 0.3504], ["Si", 0.1667, 0.8333, 0.3504], ["Si", 0.0, 0.0, 0.3504], ["Si", 0.1667, 0.3333, 0.3504], ["Si", 0.3333, 0.6667, 0.3504], ["Si", 0.3333, 0.1667, 0.3504], ["Si", 0.5, 0.5, 0.3504], ["Si", 0.6667, 0.8333, 0.3504], ["Si", 0.5, 1.0, 0.3504], ["Si", 0.6667, 0.3333, 0.3504], ["Si", 0.8333, 0.6667, 0.3504], ["Si", 0.8333, 0.1667, 0.3504], ["C", 0.1667, 0.6667, 0.3377], ["C", 0.3333, 0.0, 0.3377], ["C", 0.1667, 0.1667, 0.3377], ["C", 0.3333, 0.5, 0.3377], ["C", 0.5, 0.8333, 0.3377], ["C", 0.5, 0.3333, 0.3377], ["C", 0.6667, 0.6667, 0.3377], ["C", 0.8333, 0.0, 0.3377], ["C", 0.6667, 0.1667, 0.3377], ["C", 0.8333, 0.5, 0.3377], ["C", 0.0, 0.8333, 0.3377], ["C", 0.0, 0.3333, 0.3377], ["H", 0.1667, 0.6667, 0.316], ["H", 0.3333, 0.0, 0.316], ["H", 0.1667, 0.1667, 0.316], ["H", 0.3333, 0.5, 0.316], ["H", 0.5, 0.8333, 0.316], ["H", 0.5, 0.3333, 0.316], ["H", 0.6667, 0.6667, 0.316], ["H", 0.8333, 0.0, 0.316], ["H", 0.6667, 0.1667, 0.316], ["H", 0.8333, 0.5, 0.316], ["H", 0.0, 0.8333, 0.316], ["H", 0.0, 0.3333, 0.316], ["Si", 0.994, 0.4972, 1.0], ["Si", 0.164, 0.8322, 0.0003], ["Si", 0.0005, 0.0044, 0.9998], ["Si", 0.165, 0.3329, 0.9994], ["Si", 0.325, 0.66, 0.9989], ["Si", 0.3351, 0.1718, 0.9995], ["Si", 0.4978, 0.501, 0.9995], ["Si", 0.6675, 0.8351, 0.9983], ["Si", 0.4978, 0.9977, 0.0066], ["Si", 0.6601, 0.3339, 0.9983], ["Si", 0.8332, 0.6654, 0.9995], ["Si", 0.8319, 0.1649, 0.9993], ["C", 0.1627, 0.6655, 0.0128], ["C", 0.3315, 0.0006, 0.0123], ["C", 0.1678, 0.1685, 0.0128], ["C", 0.3309, 0.499, 0.0126], ["C", 0.4955, 0.8292, 0.0119], ["C", 0.4991, 0.3351, 0.0131], ["C", 0.6662, 0.6675, 0.0119], ["C", 0.8322, 0.0009, 0.0127], ["C", 0.6651, 0.1673, 0.0116], ["C", 0.828, 0.4965, 0.0126], ["C", 0.9993, 0.8352, 0.0125], ["C", 0.9972, 0.3319, 0.0125], ["Si", 0.1656, 0.6659, 0.0508], ["Si", 0.3324, 0.0001, 0.0514], ["Si", 0.167, 0.1677, 0.0507], ["Si", 0.3326, 0.4994, 0.0506], ["Si", 0.4991, 0.8317, 0.0511], ["Si", 0.5002, 0.3346, 0.0508], ["Si", 0.667, 0.6668, 0.0503], ["Si", 0.8336, 0.0001, 0.0506], ["Si", 0.6674, 0.1677, 0.0511], ["Si", 0.8319, 0.4994, 0.0506], ["Si", 0.9993, 0.8334, 0.0507], ["Si", 0.9999, 0.3329, 0.0506], ["C", 0.1667, 0.5, 0.0635], ["C", 0.3333, 0.8333, 0.0635], ["C", 0.1667, 1.0, 0.0635], ["C", 0.3333, 0.3333, 0.0635], ["C", 0.5, 0.6667, 0.0635], ["C", 0.5, 0.1667, 0.0635], ["C", 0.6667, 0.5, 0.0635], ["C", 0.8333, 0.8333, 0.0635], ["C", 0.6667, 1.0, 0.0635], ["C", 0.8333, 0.3333, 0.0635], ["C", 0.0, 0.6667, 0.0635], ["C", 0.0, 0.1667, 0.0635], ["Si", 0.1667, 0.5, 0.1018], ["Si", 0.3333, 0.8333, 0.1018], ["Si", 0.1667, 1.0, 0.1018], ["Si", 0.3333, 0.3333, 0.1018], ["Si", 0.5, 0.6667, 0.1018], ["Si", 0.5, 0.1667, 0.1018], ["Si", 0.6667, 0.5, 0.1018], ["Si", 0.8333, 0.8333, 0.1018], ["Si", 0.6667, 1.0, 0.1018], ["Si", 0.8333, 0.3333, 0.1018], ["Si", 0.0, 0.6667, 0.1018], ["Si", 0.0, 0.1667, 0.1018], ["C", 0.1667, 0.6667, 0.1146], ["C", 0.3333, 0.0, 0.1146], ["C", 0.1667, 0.1667, 0.1146], ["C", 0.3333, 0.5, 0.1146], ["C", 0.5, 0.8333, 0.1146], ["C", 0.5, 0.3333, 0.1146], ["C", 0.6667, 0.6667, 0.1146], ["C", 0.8333, 0.0, 0.1146], ["C", 0.6667, 0.1667, 0.1146], ["C", 0.8333, 0.5, 0.1146], ["C", 0.0, 0.8333, 0.1146], ["C", 0.0, 0.3333, 0.1146], ["Si", 0.1667, 0.6667, 0.1527], ["Si", 0.3333, 0.0, 0.1527], ["Si", 0.1667, 0.1667, 0.1527], ["Si", 0.3333, 0.5, 0.1527], ["Si", 0.5, 0.8333, 0.1527], ["Si", 0.5, 0.3333, 0.1527], ["Si", 0.6667, 0.6667, 0.1527], ["Si", 0.8333, 0.0, 0.1527], ["Si", 0.6667, 0.1667, 0.1527], ["Si", 0.8333, 0.5, 0.1527], ["Si", 0.0, 0.8333, 0.1527], ["Si", 0.0, 0.3333, 0.1527], ["C", 1.0, 0.5, 0.1653], ["C", 0.1667, 0.8333, 0.1653], ["C", 0.0, 0.0, 0.1653], ["C", 0.1667, 0.3333, 0.1653], ["C", 0.3333, 0.6667, 0.1653], ["C", 0.3333, 0.1667, 0.1653], ["C", 0.5, 0.5, 0.1653], ["C", 0.6667, 0.8333, 0.1653], ["C", 0.5, 1.0, 0.1653], ["C", 0.6667, 0.3333, 0.1653], ["C", 0.8333, 0.6667, 0.1653], ["C", 0.8333, 0.1667, 0.1653], ["Si", 1.0, 0.5, 0.2036], ["Si", 0.1667, 0.8333, 0.2036], ["Si", 0.0, 0.0, 0.2036], ["Si", 0.1667, 0.3333, 0.2036], ["Si", 0.3333, 0.6667, 0.2036], ["Si", 0.3333, 0.1667, 0.2036], ["Si", 0.5, 0.5, 0.2036], ["Si", 0.6667, 0.8333, 0.2036], ["Si", 0.5, 1.0, 0.2036], ["Si", 0.6667, 0.3333, 0.2036], ["Si", 0.8333, 0.6667, 0.2036], ["Si", 0.8333, 0.1667, 0.2036], ["C", 0.1667, 0.6667, 0.2164], ["C", 0.3333, 0.0, 0.2164], ["C", 0.1667, 0.1667, 0.2164], ["C", 0.3333, 0.5, 0.2164], ["C", 0.5, 0.8333, 0.2164], ["C", 0.5, 0.3333, 0.2164], ["C", 0.6667, 0.6667, 0.2164], ["C", 0.8333, 0.0, 0.2164], ["C", 0.6667, 0.1667, 0.2164], ["C", 0.8333, 0.5, 0.2164], ["C", 0.0, 0.8333, 0.2164], ["C", 0.0, 0.3333, 0.2164], ["H", 0.1667, 0.6667, 0.238], ["H", 0.3333, 0.0, 0.238], ["H", 0.1667, 0.1667, 0.238], ["H", 0.3333, 0.5, 0.238], ["H", 0.5, 0.8333, 0.238], ["H", 0.5, 0.3333, 0.238], ["H", 0.6667, 0.6667, 0.238], ["H", 0.8333, 0.0, 0.238], ["H", 0.6667, 0.1667, 0.238], ["H", 0.8333, 0.5, 0.238], ["H", 0.0, 0.8333, 0.238], ["H", 0.0, 0.3333, 0.238], ["Ti", 0.8598, 0.878, 0.6672], ["O", 0.09, 0.0951, 0.753], ["O", 0.0718, 0.4716, 0.8068], ["Ba", 0.8651, 0.3544, 0.7454], ["Ti", 0.1697, 0.5216, 0.6148], ["Ba", 0.5343, 0.7258, 0.6257], ["Ti", 0.1498, 0.3625, 0.8167], ["O", 0.1397, 0.8408, 0.5875], ["O", 0.6337, 0.47, 0.9196], ["O", 0.7351, 0.2923, 0.6631], ["O", 0.3242, 0.4136, 0.7958], ["O", 0.8575, 0.5059, 0.6986], ["O", 0.8826, 0.8011, 0.7979], ["O", 0.0199, 0.1706, 0.8149], ["O", 0.8053, 0.0642, 0.7376], ["O", 0.348, 0.1765, 0.9671], ["Ba", 0.8869, 0.5863, 0.6206], ["Ba", 0.7561, 0.9825, 0.7937], ["Ti", 0.8193, 0.6884, 0.7693], ["O", 0.308, 0.6399, 0.9666], ["O", 0.6153, 0.5547, 0.772], ["Ba", 0.7213, 0.7518, 0.927], ["O", 0.8522, 0.6644, 0.9669], ["Ba", 0.5938, 0.4154, 0.68], ["O", 0.4915, 0.4927, 0.9665], ["Ba", 0.4458, 0.4541, 0.8799], ["Ti", 0.3446, 0.3451, 0.6088], ["O", 0.3745, 0.2735, 0.6393], ["Ba", 0.7118, 0.1644, 0.6178], ["O", 0.687, 0.3511, 0.5893], ["Ti", 0.5329, 0.8219, 0.8476], ["O", 0.6813, 0.1828, 0.7837], ["O", 0.3689, 0.2656, 0.9169], ["O", 0.7159, 0.7014, 0.6775], ["Ba", 0.132, 0.0175, 0.8013], ["O", 0.0255, 0.5047, 0.588], ["Ti", 0.9223, 0.4088, 0.6769], ["O", 0.9338, 0.2806, 0.6975], ["O", 0.8798, 0.3721, 0.8693], ["Ti", 0.4978, 0.3559, 0.9439], ["O", 0.2941, 0.4653, 0.631], ["O", 0.9757, 0.7508, 0.9189], ["Ba", 0.7794, 0.371, 0.8262], ["O", 0.928, 0.0413, 0.9173], ["Ti", 0.2854, 0.7308, 0.672], ["Ba", 0.161, 0.592, 0.8749], ["Ba", 0.0396, 0.7607, 0.7094], ["O", 0.2794, 0.8899, 0.6795], ["O", 0.5518, 0.7358, 0.8761], ["Ba", 0.8105, 0.3706, 0.9214], ["O", 0.9892, 0.5006, 0.9672], ["O", 0.6418, 0.3243, 0.9655], ["O", 0.488, 0.9993, 0.5892], ["O", 0.8332, 0.7031, 0.5859], ["Ba", 0.9285, 0.1659, 0.8717], ["O", 0.3524, 0.8003, 0.8421], ["O", 0.9391, 0.6247, 0.7606], ["O", 0.1533, 0.3292, 0.9661], ["O", 0.8744, 0.1641, 0.5852], ["Ti", 0.5185, 0.5424, 0.805], ["O", 0.3992, 0.4215, 0.7097], ["Ti", 0.5231, 0.0687, 0.7626], ["O", 0.1079, 0.6057, 0.924], ["Ba", 0.6414, 0.0575, 0.694], ["Ba", 0.1852, 0.3221, 0.6769], ["O", 0.3137, 0.1782, 0.5874], ["O", 0.6855, 0.0018, 0.8426], ["Ti", 0.9326, 0.0082, 0.7319], ["Ba", 0.3746, 0.2812, 0.7505], ["O", 0.8306, 0.808, 0.7407], ["O", 0.019, 0.4286, 0.6414], ["O", 0.3212, 0.6464, 0.5877], ["Ba", 0.2878, 0.7385, 0.7937], ["Ba", 0.2957, 0.9824, 0.6253], ["O", 0.4947, 0.4911, 0.5888], ["O", 0.3512, 0.0327, 0.7776], ["O", 0.198, 0.3898, 0.8515], ["O", 0.5617, 0.1818, 0.7319], ["O", 0.9777, 0.0004, 0.696], ["Ti", 0.9746, 0.1647, 0.9451], ["O", 0.682, 0.8555, 0.5865], ["O", 0.4698, 0.7752, 0.6796], ["O", 0.5781, 0.4667, 0.8292], ["Ti", 0.0205, 0.683, 0.9471], ["O", 0.0091, 0.0273, 0.9672], ["O", 0.5322, 0.7175, 0.8142], ["Ti", 0.1912, 0.5013, 0.9397], ["O", 0.6636, 0.8435, 0.9666], ["O", 0.7881, 0.9677, 0.6468], ["Ba", 0.5423, 0.6897, 0.7218], ["O", 0.9803, 0.8524, 0.6457], ["O", 0.2486, 0.6986, 0.6349], ["Ba", 0.1779, 0.0228, 0.9286], ["O", 0.5033, 0.8891, 0.7588], ["O", 0.1755, 0.3339, 0.5881], ["O", 0.3074, 0.5306, 0.9132], ["O", 0.8308, 0.1667, 0.9659], ["O", 0.0262, 0.3198, 0.9224], ["Ba", 0.9493, 0.98, 0.6029], ["O", 0.1408, 0.5806, 0.6904], ["O", 0.1649, 0.8362, 0.9669]]}, "structure_after_r2scan": {"lattice_angstrom": [[9.228, 5.328, 0.0], [-9.228, 5.328, 0.0], [0.0, 0.0, 49.464]], "sites_fractional": [["Si", 0.0056, 0.5023, 0.5547], ["Si", 0.1643, 0.8338, 0.5555], ["Si", 0.0006, 0.9998, 0.5424], ["Si", 0.1667, 0.3358, 0.5542], ["Si", 0.3331, 0.665, 0.5548], ["Si", 0.3328, 0.1662, 0.5541], ["Si", 0.5004, 0.4986, 0.5545], ["Si", 0.6657, 0.8349, 0.5542], ["Si", 0.4977, 0.9985, 0.5563], ["Si", 0.6725, 0.3365, 0.5573], ["Si", 0.8294, 0.6707, 0.5551], ["Si", 0.8424, 0.1693, 0.5537], ["C", 0.1688, 0.6697, 0.5419], ["C", 0.332, 0.0002, 0.5422], ["C", 0.1677, 0.1696, 0.5408], ["C", 0.3343, 0.4991, 0.5415], ["C", 0.4985, 0.8332, 0.5421], ["C", 0.5022, 0.3326, 0.5425], ["C", 0.6633, 0.6662, 0.5415], ["C", 0.8329, 0.9992, 0.5396], ["C", 0.6694, 0.1667, 0.5432], ["C", 0.8368, 0.5043, 0.543], ["C", 0.9991, 0.832, 0.5403], ["C", 0.0037, 0.337, 0.5408], ["Si", 0.1675, 0.6675, 0.5037], ["Si", 0.3339, 0.9998, 0.5038], ["Si", 0.1683, 0.1689, 0.5019], ["Si", 0.3335, 0.5003, 0.5034], ["Si", 0.499, 0.8328, 0.5038], ["Si", 0.5013, 0.333, 0.5039], ["Si", 0.665, 0.6656, 0.5035], ["Si", 0.8314, 0.9994, 0.5017], ["Si", 0.6669, 0.1671, 0.5044], ["Si", 0.8336, 0.5003, 0.5043], ["Si", 0.9997, 0.8312, 0.502], ["Si", 0.0009, 0.335, 0.5031], ["C", 0.1667, 0.5, 0.4905], ["C", 0.3333, 0.8333, 0.4905], ["C", 0.1667, 1.0, 0.4905], ["C", 0.3333, 0.3333, 0.4905], ["C", 0.5, 0.6667, 0.4905], ["C", 0.5, 0.1667, 0.4905], ["C", 0.6667, 0.5, 0.4905], ["C", 0.8333, 0.8333, 0.4905], ["C", 0.6667, 1.0, 0.4905], ["C", 0.8333, 0.3333, 0.4905], ["C", 0.0, 0.6667, 0.4905], ["C", 0.0, 0.1667, 0.4905], ["Si", 0.1667, 0.5, 0.4522], ["Si", 0.3333, 0.8333, 0.4522], ["Si", 0.1667, 1.0, 0.4522], ["Si", 0.3333, 0.3333, 0.4522], ["Si", 0.5, 0.6667, 0.4522], ["Si", 0.5, 0.1667, 0.4522], ["Si", 0.6667, 0.5, 0.4522], ["Si", 0.8333, 0.8333, 0.4522], ["Si", 0.6667, 1.0, 0.4522], ["Si", 0.8333, 0.3333, 0.4522], ["Si", 0.0, 0.6667, 0.4522], ["Si", 0.0, 0.1667, 0.4522], ["C", 0.1667, 0.6667, 0.4395], ["C", 0.3333, 0.0, 0.4395], ["C", 0.1667, 0.1667, 0.4395], ["C", 0.3333, 0.5, 0.4395], ["C", 0.5, 0.8333, 0.4395], ["C", 0.5, 0.3333, 0.4395], ["C", 0.6667, 0.6667, 0.4395], ["C", 0.8333, 0.0, 0.4395], ["C", 0.6667, 0.1667, 0.4395], ["C", 0.8333, 0.5, 0.4395], ["C", 0.0, 0.8333, 0.4395], ["C", 0.0, 0.3333, 0.4395], ["Si", 0.1667, 0.6667, 0.4013], ["Si", 0.3333, 0.0, 0.4013], ["Si", 0.1667, 0.1667, 0.4013], ["Si", 0.3333, 0.5, 0.4013], ["Si", 0.5, 0.8333, 0.4013], ["Si", 0.5, 0.3333, 0.4013], ["Si", 0.6667, 0.6667, 0.4013], ["Si", 0.8333, 0.0, 0.4013], ["Si", 0.6667, 0.1667, 0.4013], ["Si", 0.8333, 0.5, 0.4013], ["Si", 0.0, 0.8333, 0.4013], ["Si", 0.0, 0.3333, 0.4013], ["C", 1.0, 0.5, 0.3887], ["C", 0.1667, 0.8333, 0.3887], ["C", 0.0, 0.0, 0.3887], ["C", 0.1667, 0.3333, 0.3887], ["C", 0.3333, 0.6667, 0.3887], ["C", 0.3333, 0.1667, 0.3887], ["C", 0.5, 0.5, 0.3887], ["C", 0.6667, 0.8333, 0.3887], ["C", 0.5, 1.0, 0.3887], ["C", 0.6667, 0.3333, 0.3887], ["C", 0.8333, 0.6667, 0.3887], ["C", 0.8333, 0.1667, 0.3887], ["Si", 1.0, 0.5, 0.3504], ["Si", 0.1667, 0.8333, 0.3504], ["Si", 0.0, 0.0, 0.3504], ["Si", 0.1667, 0.3333, 0.3504], ["Si", 0.3333, 0.6667, 0.3504], ["Si", 0.3333, 0.1667, 0.3504], ["Si", 0.5, 0.5, 0.3504], ["Si", 0.6667, 0.8333, 0.3504], ["Si", 0.5, 1.0, 0.3504], ["Si", 0.6667, 0.3333, 0.3504], ["Si", 0.8333, 0.6667, 0.3504], ["Si", 0.8333, 0.1667, 0.3504], ["C", 0.1667, 0.6667, 0.3377], ["C", 0.3333, 0.0, 0.3377], ["C", 0.1667, 0.1667, 0.3377], ["C", 0.3333, 0.5, 0.3377], ["C", 0.5, 0.8333, 0.3377], ["C", 0.5, 0.3333, 0.3377], ["C", 0.6667, 0.6667, 0.3377], ["C", 0.8333, 0.0, 0.3377], ["C", 0.6667, 0.1667, 0.3377], ["C", 0.8333, 0.5, 0.3377], ["C", 0.0, 0.8333, 0.3377], ["C", 0.0, 0.3333, 0.3377], ["H", 0.1667, 0.6667, 0.316], ["H", 0.3333, 0.0, 0.316], ["H", 0.1667, 0.1667, 0.316], ["H", 0.3333, 0.5, 0.316], ["H", 0.5, 0.8333, 0.316], ["H", 0.5, 0.3333, 0.316], ["H", 0.6667, 0.6667, 0.316], ["H", 0.8333, 0.0, 0.316], ["H", 0.6667, 0.1667, 0.316], ["H", 0.8333, 0.5, 0.316], ["H", 0.0, 0.8333, 0.316], ["H", 0.0, 0.3333, 0.316], ["Si", 0.9947, 0.4961, 0.0], ["Si", 0.1643, 0.8306, 0.0003], ["Si", 0.001, 0.0029, 0.0002], ["Si", 0.1655, 0.3316, 0.9997], ["Si", 0.3257, 0.6592, 0.9988], ["Si", 0.3355, 0.1706, 0.9998], ["Si", 0.4989, 0.4997, 0.9994], ["Si", 0.6674, 0.8344, 0.9983], ["Si", 0.4982, 0.9967, 0.0064], ["Si", 0.6612, 0.3321, 0.9989], ["Si", 0.8343, 0.6647, 0.9997], ["Si", 0.8326, 0.1639, 0.9995], ["C", 0.1634, 0.6644, 0.0127], ["C", 0.3317, 0.9993, 0.0123], ["C", 0.1682, 0.1674, 0.0129], ["C", 0.332, 0.4982, 0.0124], ["C", 0.4956, 0.8284, 0.0119], ["C", 0.4998, 0.3343, 0.0132], ["C", 0.6669, 0.6667, 0.0117], ["C", 0.8325, 0.9998, 0.0128], ["C", 0.6658, 0.1659, 0.0118], ["C", 0.829, 0.4958, 0.0127], ["C", 0.9999, 0.8343, 0.0125], ["C", 0.998, 0.3313, 0.0125], ["Si", 0.1656, 0.6656, 0.0507], ["Si", 0.3324, 0.9997, 0.0514], ["Si", 0.1672, 0.1676, 0.0507], ["Si", 0.3327, 0.4992, 0.0505], ["Si", 0.499, 0.8316, 0.0511], ["Si", 0.5002, 0.3344, 0.0508], ["Si", 0.6671, 0.6666, 0.0501], ["Si", 0.8337, 0.9999, 0.0506], ["Si", 0.6673, 0.1673, 0.0512], ["Si", 0.832, 0.4992, 0.0506], ["Si", 0.9995, 0.8332, 0.0506], ["Si", 0.9999, 0.3328, 0.0506], ["C", 0.1667, 0.5, 0.0635], ["C", 0.3333, 0.8333, 0.0635], ["C", 0.1667, 1.0, 0.0635], ["C", 0.3333, 0.3333, 0.0635], ["C", 0.5, 0.6667, 0.0635], ["C", 0.5, 0.1667, 0.0635], ["C", 0.6667, 0.5, 0.0635], ["C", 0.8333, 0.8333, 0.0635], ["C", 0.6667, 1.0, 0.0635], ["C", 0.8333, 0.3333, 0.0635], ["C", 0.0, 0.6667, 0.0635], ["C", 0.0, 0.1667, 0.0635], ["Si", 0.1667, 0.5, 0.1018], ["Si", 0.3333, 0.8333, 0.1018], ["Si", 0.1667, 1.0, 0.1018], ["Si", 0.3333, 0.3333, 0.1018], ["Si", 0.5, 0.6667, 0.1018], ["Si", 0.5, 0.1667, 0.1018], ["Si", 0.6667, 0.5, 0.1018], ["Si", 0.8333, 0.8333, 0.1018], ["Si", 0.6667, 1.0, 0.1018], ["Si", 0.8333, 0.3333, 0.1018], ["Si", 0.0, 0.6667, 0.1018], ["Si", 0.0, 0.1667, 0.1018], ["C", 0.1667, 0.6667, 0.1146], ["C", 0.3333, 0.0, 0.1146], ["C", 0.1667, 0.1667, 0.1146], ["C", 0.3333, 0.5, 0.1146], ["C", 0.5, 0.8333, 0.1146], ["C", 0.5, 0.3333, 0.1146], ["C", 0.6667, 0.6667, 0.1146], ["C", 0.8333, 0.0, 0.1146], ["C", 0.6667, 0.1667, 0.1146], ["C", 0.8333, 0.5, 0.1146], ["C", 0.0, 0.8333, 0.1146], ["C", 0.0, 0.3333, 0.1146], ["Si", 0.1667, 0.6667, 0.1527], ["Si", 0.3333, 0.0, 0.1527], ["Si", 0.1667, 0.1667, 0.1527], ["Si", 0.3333, 0.5, 0.1527], ["Si", 0.5, 0.8333, 0.1527], ["Si", 0.5, 0.3333, 0.1527], ["Si", 0.6667, 0.6667, 0.1527], ["Si", 0.8333, 0.0, 0.1527], ["Si", 0.6667, 0.1667, 0.1527], ["Si", 0.8333, 0.5, 0.1527], ["Si", 0.0, 0.8333, 0.1527], ["Si", 0.0, 0.3333, 0.1527], ["C", 1.0, 0.5, 0.1653], ["C", 0.1667, 0.8333, 0.1653], ["C", 0.0, 0.0, 0.1653], ["C", 0.1667, 0.3333, 0.1653], ["C", 0.3333, 0.6667, 0.1653], ["C", 0.3333, 0.1667, 0.1653], ["C", 0.5, 0.5, 0.1653], ["C", 0.6667, 0.8333, 0.1653], ["C", 0.5, 1.0, 0.1653], ["C", 0.6667, 0.3333, 0.1653], ["C", 0.8333, 0.6667, 0.1653], ["C", 0.8333, 0.1667, 0.1653], ["Si", 1.0, 0.5, 0.2036], ["Si", 0.1667, 0.8333, 0.2036], ["Si", 0.0, 0.0, 0.2036], ["Si", 0.1667, 0.3333, 0.2036], ["Si", 0.3333, 0.6667, 0.2036], ["Si", 0.3333, 0.1667, 0.2036], ["Si", 0.5, 0.5, 0.2036], ["Si", 0.6667, 0.8333, 0.2036], ["Si", 0.5, 1.0, 0.2036], ["Si", 0.6667, 0.3333, 0.2036], ["Si", 0.8333, 0.6667, 0.2036], ["Si", 0.8333, 0.1667, 0.2036], ["C", 0.1667, 0.6667, 0.2164], ["C", 0.3333, 0.0, 0.2164], ["C", 0.1667, 0.1667, 0.2164], ["C", 0.3333, 0.5, 0.2164], ["C", 0.5, 0.8333, 0.2164], ["C", 0.5, 0.3333, 0.2164], ["C", 0.6667, 0.6667, 0.2164], ["C", 0.8333, 0.0, 0.2164], ["C", 0.6667, 0.1667, 0.2164], ["C", 0.8333, 0.5, 0.2164], ["C", 0.0, 0.8333, 0.2164], ["C", 0.0, 0.3333, 0.2164], ["H", 0.1667, 0.6667, 0.238], ["H", 0.3333, 0.0, 0.238], ["H", 0.1667, 0.1667, 0.238], ["H", 0.3333, 0.5, 0.238], ["H", 0.5, 0.8333, 0.238], ["H", 0.5, 0.3333, 0.238], ["H", 0.6667, 0.6667, 0.238], ["H", 0.8333, 0.0, 0.238], ["H", 0.6667, 0.1667, 0.238], ["H", 0.8333, 0.5, 0.238], ["H", 0.0, 0.8333, 0.238], ["H", 0.0, 0.3333, 0.238], ["Ti", 0.871, 0.8724, 0.6655], ["O", 0.1308, 0.0477, 0.7502], ["O", 0.1087, 0.4365, 0.7959], ["Ba", 0.9204, 0.3383, 0.7515], ["Ti", 0.1768, 0.5131, 0.6129], ["Ba", 0.5466, 0.719, 0.6249], ["Ti", 0.1735, 0.3338, 0.8139], ["O", 0.1381, 0.8327, 0.5875], ["O", 0.6438, 0.4703, 0.9205], ["O", 0.7213, 0.251, 0.665], ["O", 0.3496, 0.3695, 0.7959], ["O", 0.8835, 0.5308, 0.6822], ["O", 0.9122, 0.7784, 0.7975], ["O", 0.0443, 0.1412, 0.8148], ["O", 0.8653, 0.0684, 0.7439], ["O", 0.3497, 0.1764, 0.9674], ["Ba", 0.9207, 0.6059, 0.6209], ["Ba", 0.7812, 0.9509, 0.7942], ["Ti", 0.8409, 0.6638, 0.7692], ["O", 0.3083, 0.6392, 0.9664], ["O", 0.645, 0.5185, 0.776], ["Ba", 0.7264, 0.7492, 0.9281], ["O", 0.8554, 0.6638, 0.967], ["Ba", 0.5982, 0.4061, 0.6727], ["O", 0.4959, 0.4906, 0.9663], ["Ba", 0.4558, 0.447, 0.8811], ["Ti", 0.3459, 0.3388, 0.6081], ["O", 0.3771, 0.265, 0.6385], ["Ba", 0.7071, 0.1548, 0.6163], ["O", 0.6858, 0.3467, 0.5897], ["Ti", 0.5447, 0.8001, 0.8469], ["O", 0.7167, 0.1572, 0.7851], ["O", 0.387, 0.2541, 0.9162], ["O", 0.7185, 0.6946, 0.6725], ["Ba", 0.1644, 0.9947, 0.8003], ["O", 0.0298, 0.5, 0.5877], ["Ti", 0.9119, 0.3833, 0.6726], ["O", 0.9463, 0.288, 0.6992], ["O", 0.8814, 0.343, 0.8693], ["Ti", 0.5062, 0.3522, 0.9446], ["O", 0.3003, 0.4594, 0.6311], ["O", 0.9831, 0.7531, 0.9188], ["Ba", 0.7215, 0.2768, 0.8313], ["O", 0.9322, 0.0368, 0.9177], ["Ti", 0.3031, 0.7278, 0.6714], ["Ba", 0.1586, 0.5703, 0.8744], ["Ba", 0.0589, 0.7447, 0.7084], ["O", 0.2864, 0.8815, 0.6789], ["O", 0.5687, 0.728, 0.8767], ["Ba", 0.811, 0.3545, 0.9225], ["O", 0.99, 0.497, 0.9671], ["O", 0.6451, 0.3198, 0.9659], ["O", 0.4839, 0.9933, 0.5888], ["O", 0.8302, 0.7002, 0.5869], ["Ba", 0.9473, 0.1514, 0.8716], ["O", 0.3627, 0.772, 0.841], ["O", 0.9615, 0.6072, 0.7574], ["O", 0.1542, 0.3261, 0.9662], ["O", 0.8782, 0.1641, 0.5849], ["Ti", 0.5368, 0.5067, 0.8068], ["O", 0.4235, 0.4096, 0.7083], ["Ti", 0.5576, 0.0474, 0.7639], ["O", 0.1048, 0.5962, 0.9232], ["Ba", 0.6807, 0.047, 0.6962], ["Ba", 0.1936, 0.3294, 0.6779], ["O", 0.3088, 0.1717, 0.587], ["O", 0.6906, 0.986, 0.8414], ["Ti", 0.9594, 0.9817, 0.7336], ["Ba", 0.4109, 0.2584, 0.7474], ["O", 0.8351, 0.7818, 0.7417], ["O", 0.0168, 0.4063, 0.6406], ["O", 0.3243, 0.6439, 0.5878], ["Ba", 0.3142, 0.712, 0.7913], ["Ba", 0.2978, 0.9766, 0.6251], ["O", 0.4936, 0.4872, 0.5885], ["O", 0.3928, 0.0132, 0.7812], ["O", 0.2111, 0.3822, 0.8488], ["O", 0.5886, 0.1588, 0.734], ["O", 0.972, 0.9819, 0.6966], ["Ti", 0.9773, 0.1609, 0.9457], ["O", 0.6847, 0.8599, 0.5862], ["O", 0.4928, 0.7817, 0.6764], ["O", 0.5803, 0.4272, 0.833], ["Ti", 0.0199, 0.678, 0.9469], ["O", 0.0096, 0.0238, 0.9675], ["O", 0.5483, 0.6837, 0.8156], ["Ti", 0.1932, 0.4985, 0.9398], ["O", 0.6627, 0.8438, 0.9667], ["O", 0.8043, 0.9695, 0.6464], ["Ba", 0.5522, 0.6754, 0.7171], ["O", 0.0017, 0.8625, 0.6443], ["O", 0.2412, 0.682, 0.635], ["Ba", 0.1825, 0.0208, 0.9295], ["O", 0.5363, 0.8673, 0.7581], ["O", 0.1782, 0.3359, 0.5879], ["O", 0.3091, 0.5231, 0.9132], ["O", 0.8329, 0.1661, 0.9659], ["O", 0.0312, 0.3141, 0.9223], ["Ba", 0.9549, 0.9828, 0.602], ["O", 0.1905, 0.5844, 0.6941], ["O", 0.165, 0.8311, 0.9668]]}, "definitions": "The barrier for holes is the channel's valence edge less the insulator's, and that for electrons is the insulator's conduction edge less the channel's. By our own rule, the glass's valence edge passes over one filled level for every 20 anions, which in oxides usually puts it 0.2 to 0.7 eV under the highest, and with nitrogen can put it further. Its conduction edge passes over up to as many empty levels that are spread over fewer than ten atoms.", "run_times": ["r²SCAN and HSE06 on the channel's crystal (8 atoms): 8 s on 16 vCPUs (Intel Xeon).", "melt, quench and vibrations of the glass with PET-MAD, 6 runs (96 atoms): 1,860 to 1,978 s each on 4 vCPUs (AMD EPYC).", "r²SCAN relaxation of the glass in the DFT code, 6 runs (96 atoms): 281 to 970 s each on 16 vCPUs (AMD EPYC, Intel Xeon).", "levels of the glass in the DFT code, once with HSE06 and twice with dielectric-dependent PBE0, 6 runs (96 atoms): 340 to 769 s each on 16 vCPUs (AMD EPYC, Intel Xeon).", "melt and quench of the insulator on the channel with PET-MAD, 10 runs (269 atoms): 822 to 2,001 s each on 16 vCPUs (AMD EPYC, Intel Xeon).", "r²SCAN relaxation of the stack in the DFT code, 10 runs (365 atoms): 262 to 728 s each on 16 vCPUs (AMD EPYC, Intel Xeon)."]}